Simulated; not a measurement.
{"formula": "Fe2TiO5", "space_group": "Cmcm", "property": "band gap", "method": {"name": "HSE06, without phonons or spin–orbit coupling", "program": "dft", "known_error": "In our tests on 44 magnetic insulators of 3d metals, HSE06 missed the measured gap, mostly an edge of absorption, by 0.7 eV on average, and was usually too wide."}, "notes": ["Whether the gap is direct is judged in the zone of the magnetic cell, which is twice as large as the crystal's primitive cell and folds its bands.", "Excitations within a partly filled d shell can absorb light far below this gap.", "The remaining notes are on the crystal's structure and ground state.", "A real form can lie above another if it is made at high pressure or temperature. DFT can also misrank two forms, as r²SCAN puts rutile above anatase, and hcp Co above bcc.", "r²SCAN+U can choose the wrong magnetic order, or give one to a crystal that really has none."], "values": {"band_gap_eV": 3.56, "gap_type": "direct", "least_direct_gap_eV": 3.56, "sizes_of_the_largest_moments_within_atomic_spheres_μB": {"Fe": 3.95}}, "measured": ["Measured: band gap 2.18 eV.", "Measured: band gap 2.3 eV (pseudobrookite).", "Measured: band gap 2.3 eV (pseudobrookite, single crystal, approximate value).", "Measured on TiFe2O5 (alloy, Cmcm): smallest direct gap 2.16 eV (diffuse reflectance)."], "structure": {"cell": {"a": 3.734, "b": 9.875, "c": 9.945}, "sites": [["Fe", "8f", 0, 0.14, 0.0623], ["Ti", "4c", 0, 0.8191, 0.25], ["O", "4c", 0, 0.2527, 0.25], ["O", "8f", 0, 0.0474, 0.6188], ["O", "8f", 0, 0.3064, 0.5783]], "relaxed_in": "r²SCAN+U (U = 2.5 eV on Fe and 1.4 eV on Ti)", "starting_structure": "a calculated one from the Materials Project"}, "ground_state": {"method": "r²SCAN+U", "program": "dft", "energy_above_hull_meV_per_atom": 28, "band_gap_eV": 2.59, "magnetic_order": "antiferromagnetic"}, "notes_on_the_results": {"notes": ["The remaining notes are on the crystal's structure and ground state.", "Another structure of this formula, one from the Materials Project in space group Cmc2_1, lies 9 meV per atom below the crystal."]}, "run_times": {"this_property": ["HSE06 single point with band energies (32 atoms, 24 k-points, bands at 1 k-point, spin-polarised): 93 s on 16 vCPUs (AMD EPYC)."]}}